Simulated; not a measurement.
{"formula": "VCo", "space_group": "Pm-3m", "property": "orbital make-up of the electronic states", "method": {"name": "r²SCAN, with Löwdin's projections of the states", "program": "our DFT code", "known_error": "In our tests on 61 crystals, our DFT code and VASP agreed within 0.05 eV on a centre and 1 point on a share nine times in ten, but another choice of orbitals often changes a share by 10 to 60% of itself, and typically moves a centre by 0.1 eV, or by 0.3 for an early metal's d and 0.7 for a metal's p."}, "notes": ["Our DFT code projects the states on free atoms' orbitals, made orthogonal by Löwdin's method, and our own script averages over energy, so counts and shares are approximate.", "A shell's centre is the mean energy of the middle 80% of its filled states, over all its element's atoms, and its marks are the means around their 10% and 90% points. Its count includes its share of the bonds, so a formally empty shell has one too.", "Energies are from the Fermi level, and states are counted down to −12 eV, or −17 for V 3d. A shell may have gaps between its marks, so its centre is a mean and needn't be a level. Weight in a distant band can pull a mark far out, and the centre too.", "Densities of states are of both spins, and are converged to about 5%, except beside narrow peaks and in dips. Those at the Fermi level are averaged over about 0.1 eV, so beside a steep edge they take in its tail.", "The rest of the states lies in shells that aren't named, such as most elements' outer s, or in no orbital, as between the atoms. Most metals' empty p shells aren't projected on, so their neighbours' counts and shares take in part of that weight.", "The remaining notes are on the crystal's structure and ground state.", "r²SCAN can give a metal moments that are too large, or that the real one lacks, and can choose the wrong order."], "structure": {"cell": {"a": 2.889}, "sites": [["V", "1a", 0, 0, 0], ["Co", "1b", 0.5, 0.5, 0.5]], "relaxed_in": "r²SCAN", "starting_structure": "a calculated one from the Materials Project"}, "values": {"filled_shells": {"V 3d": {"electrons_per_atom": 4.0, "centre_eV": -2.1, "lower_mark_eV": -4.3, "upper_mark_eV": -0.5}, "Co 3d": {"electrons_per_atom": 7.7, "centre_eV": -2.71, "lower_mark_eV": -4.4, "upper_mark_eV": -1.2}}, "states_at_the_fermi_level_per_eV_per_atom": 0.42, "mean_states_per_eV_per_atom_in_ranges_from_the_fermi_level": {"−1.5 to 0 eV": 1.0, "−0.3 to 0 eV": 0.37, "0 to 0.3 eV": 0.72, "0 to 1.5 eV": 1.2}, "shares_at_the_fermi_level_percent": {"V 3d": 71, "Co 3d": 15, "the rest": 15}, "states_at_the_fermi_level_per_eV_per_atom_of_its_element": {"V 3d": 0.6, "Co 3d": 0.12}}, "ground_state": {"method": "r²SCAN", "program": "our DFT code", "energy_above_hull_meV_per_atom": 0, "magnetic_order": "ferromagnetic"}, "notes_on_the_results": {"notes": ["Within 1.5 eV of the Fermi level the density of states, per eV and atom and averaged over about 0.1 eV, is highest (2.78) at the upper end of that range. Within 1.5 eV of the Fermi level it is lowest (0.34) at −0.10 eV."]}, "run_times": {"this_property": ["Our DFT code, r²SCAN single point with density of states (2 atoms, 12×12×12 k-mesh, 23×23×23 k-mesh for the density of states, spin-polarised): 14 s on 4 vCPUs (AMD EPYC)."]}}